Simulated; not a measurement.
{"formula": "BaB2H6", "space_group": "R3m", "property": "Bader charges", "method": {"name": "r²SCAN+rVV10, with Bader's analysis of the density", "program": "our DFT code", "known_error": "In our tests on over 100 crystals, our DFT code's and VASP's mean charges of an element differed by 0.01 e in the median, and by about 0.3 e at most, in perchlorates, where our DFT code's match a calculation with all the electrons."}, "notes": ["A Bader charge is not an oxidation state: in a salt it's usually smaller, and in an alloy it also counts how the atoms share the space.", "Our own script averages the atoms' charges, and gives any maximum of the density on a bond between two like atoms of a non-metal or metalloid to those atoms.", "The remaining notes are on the crystal's structure and ground state.", "The gap in r²SCAN+rVV10 is typically 20 to 30% too narrow, by our tests."], "values": {"mean_charges_e": {"Ba": 1.58, "B": 1.16, "H": -0.65}, "mean_basin_volumes_Å3": {"Ba": 26.8, "B": 5.2, "H": 10.4}}, "structure": {"cell": {"a": 4.87, "c": 14.55}, "sites": [["Ba", "3a", 0, 0, 0], ["B", "3a", 0, 0, 0.2649], ["B", "3a", 0, 0, 0.3888], ["H", "9b", 0.1348, 0.8652, 0.2323], ["H", "9b", 0.1343, 0.8657, 0.4227]], "relaxed_in": "r²SCAN+rVV10", "starting_structure": "a calculated one from the Alexandria database"}, "ground_state": {"method": "r²SCAN+rVV10", "program": "our DFT code", "energy_above_hull_meV_per_atom": 40, "magnetic_order": "none"}, "run_times": {"this_property": ["Our DFT code, r²SCAN+rVV10 single point with Bader charges (9 atoms, 432 k-points): 21 s on 4 vCPUs (Intel Xeon)."]}}